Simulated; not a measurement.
{"formula": "Rh4PtIn5", "space_group": "P4/mmm", "property": "optical response and colour of a metal", "method": {"name": "r²SCAN", "program": "dft", "known_error": "In our tests on 21 metals, its reflectance near 633 nm missed the measured one by 4 percentage points in the median, but by 19 to 28 in copper, TiN and AuAl₂, and in an earlier test by 38 in VN."}, "notes": ["The spectrum is that of independent particles, without local fields or spin–orbit coupling. The free electrons' damping isn't calculated, but taken as 0.1 eV. The transitions between bands are smeared by 0.1 eV, and their lifetimes, which would smooth peaks and dips, are left out.", "A reflectance is a flat surface's at normal incidence, and the colour is that of its mirror reflection in daylight. They and ε are means over polarisations. The film is free-standing and has that mean ε, and the sunlight is AM1.5G. The sphere is far smaller than the wavelength, and a value for a range is a mean over photon energy.", "The lowest plasmon is taken as the first energy at which ε₁ rises through zero with an ε₂ under 2, or under 5 if that zero is sharp. The strongest peak of energy loss can lie far higher. Over 8 eV ε₁ often grazes zero, so the plasmon can be many eV wide, and another zero could have counted. Its energy hasn't been tested against measurement."], "structure": {"cell": {"a": 3.147, "c": 16.86}, "sites": [["Rh", "2g", 0, 0, 0.2049], ["Rh", "2g", 0, 0, 0.402], ["Pt", "1a", 0, 0, 0], ["In", "1d", 0.5, 0.5, 0.5], ["In", "2h", 0.5, 0.5, 0.1053], ["In", "2h", 0.5, 0.5, 0.3032]], "relaxed_in": "r²SCAN", "starting_structure": "a calculated one from the Alexandria database"}, "values": {"unscreened_plasma_energy_of_free_electrons_eV": 4.8, "least_unscreened_plasma_energy_over_polarisations_eV": 4.5, "polarisation_of_plasmon_and_onset": "along c", "lowest_plasmon_eV": 11.9, "interband_onset_eV": null, "reflectance_percent": {"450 nm": 42, "550 nm": 46, "633 nm": 49, "650 nm": 50}, "permittivity_at_633_nm": {"ε1": -1.1, "ε2": 13}, "interband_ε2": {"0.5 eV": 70, "0.75 eV": 31, "1 eV": 18, "1.25 eV": 15, "1.5 eV": 13, "2 eV": 12, "3 eV": 10, "5 eV": 8.4}, "plasmonic_quality_−ε1/ε2_at_633_nm": 0.09, "colour_CIELAB": {"L*": 73, "a*": 2, "b*": 5, "C*": 5}, "sunlight_absorbed_by_an_opaque_piece_percent": 43, "daylight_through_a_10_nm_film_percent": 36, "width_of_hyperbolic_range_eV": 0.0, "absorption_of_a_small_sphere_in_water_um2_per_um3": {"400 to 700 nm": 21, "700 to 1350 nm": 7.6}, "mean_interband_ε2_from_800_to_2500_nm": 25}, "ground_state": {"method": "r²SCAN", "program": "dft", "energy_above_hull_meV_per_atom": 32, "magnetic_order": "none"}, "notes_on_the_results": {"notes": ["The free electrons' plasma energy is 4.80 eV (4.5 across c and 5.3 along c). The plasmon is given for light polarised along c, where the crystal conducts best. That polarisation's ε₁ first rises through zero at 2.61 eV, but with an ε₂ of 9.4 that is too damped to count as a plasmon. The lowest zero that is sharp, or has little loss, is the plasmon at 11.90 eV.", "Up to 8 eV, the mean ε₂ of the transitions between bands has local peaks of 11 at 5.3 eV and 11 at 6.6 eV. For light polarised along c, the ε₂ of the transitions between bands is already over 1 at 0.3 eV, the lowest energy that is looked at, so no onset is given. A clear window, in which it stays under 1 just above the plasmon, is looked for only where the plasmon lies under 5 eV.", "At 633 nm, depending on the polarisation, it reflects 48% across c and 51% along c, a contrast of 3 points.", "Between 0.5 and 5 eV, a small sphere of it in water absorbs with its most prominent peak at 3.71 eV, where its cross-section for each volume is 41 μm² per μm³ and ε is −0.11 + 7.7i for the polarisation that absorbs most. The sphere's plasmon needs ε₁ near −3.5 and a small ε₂.", "From 2.01 eV to 2.60 eV, ε₁ is negative for one polarisation and positive for another, and that is the widest of several such stretches. But to count as hyperbolic it has to be larger in size than ε₂ in both, and no such range is 0.05 eV wide. Within that stretch it comes nearest at 2.44 eV, where ε is 1.6 + 11i across c and −1.4 + 9.5i along c."]}, "run_times": {"this_property": ["r²SCAN single point with independent-particle optics (10 atoms, 392 k-points, 153 bands, k·p interpolation between the k-points): 2.1 min on 4 vCPUs (AMD EPYC)."]}}